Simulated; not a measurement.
{"material": "amorphous SiO₂/largely crystalline HfO₂ with an oxide layer of 75% P and 25% Ti", "family": "dipole layers between amorphous silica and largely crystalline hafnia", "design": {"dopant": "P", "codopant": "Ti", "share": 25}, "added_cations_1e14_per_cm2": {"P": 5.44, "Ti": 1.81}, "method": "Learned potentials made this structure. NEP89 quenched the two films, and PET-MAD relaxed them, and then, with every mass set to 25 u, melted the middle of the stack at 5000 K, held it at 3200 K for 4.5 ps, cooled it to 1400 K in 9 ps and then to 100 K, and relaxed it. r²SCAN at 500 eV (PAW, Γ point, dipole correction) then relaxed it for up to 12 steps, towards 0.12 eV/Å. Atoms tagged 0 stayed where the potentials put them, and those tagged 2 moved as one body. The undoped stacks' and crystalline oxides' values were calculated beforehand in the DFT code, with the same PAW files. A threshold shift is the vacuum step of a blank, which is the same stack with a layer of HfO₂, less this stack's. Each film's order is measured by the strongest Bragg peak of its outermost 12 cations, which is 1 in a perfect crystal. With only that many atoms, even a glass has a sizeable peak by chance. They are mostly atoms that are held during the melt, so either film can be less ordered nearer the layer. A cell counts only if a chain of bonds to oxygen joins the silica to the hafnia. By our own rule, a bond is within 1.25 times the sum of two covalent radii, or 3.1 Å for Ag, Cd, Hg, Tl, Pb, Bi and Po. This test wasn't applied to the blank's cells, or to those of the check against measurements. In trials with P alone, no chain of bonds joined the silica to the hafnia in 3 of 16 cells. The shift of such a cell is that of two separate faces with the oxide between them, and not of a bonded gate stack.", "check_against_measurements": "This method missed its check: for six elements, differences between mean shifts were 0.32 V off, where 0.25 was allowed and predicting no change gives 0.44. That supports a large change's direction, and not its size. The other quantities are unchecked. No measured shift was compared for P. Measured with Ti alone, in other stacks: about +0.25 V for 1 nm of its oxide (Maeng et al., Applied Physics Letters 96, 082905, 2010).", "limits": "There is no silicon channel, gate metal or fixed charge, and the layer was put at the interface by hand. The potentials have no explicit long-range electrostatics. PET-MAD's energies favour large dipoles more than r²SCAN's do, so it probably exaggerates differences between layers. The slab's free faces can set its gap. The melt's height is fixed by an assumed volume for each oxide, which the added thickness mostly repeats.", "zero_of_the_shifts": "The blank only adds HfO₂ to HfO₂, which should shift nothing, yet its vacuum step lies 0.26 ± 0.05 V from that of the stack with no layer, for an unknown cause. So the zero of these shifts is unsure by about that much, and those from the blank were mostly more negative than the measured ones.", "threshold_shift_of_all_cells_V": {"mean": -0.419, "standard_error": 0.09, "cells": 112, "mean_from_the_stack_with_no_layer": -0.178}, "r2SCAN": {"vacuum_step_hafnia_less_silica_eV": -0.206, "slab_gap_eV": 3.154, "highest_filled_state_shares": {"Si": 0.0, "O": 0.95, "Hf": 0.05, "P": 0.0, "Ti": 0.0}, "lowest_empty_state_shares": {"Si": 0.0, "O": 0.19, "Hf": 0.01, "P": 0.01, "Ti": 0.79}, "threshold_shift_V": -1.061, "largest_force_left_eV_per_angstrom": 0.3, "dopants": {"P": {"effective_coordination_number": 3.93, "oxygen_bond_angstrom": 1.536, "share_of_its_oxygens_on_Si": 0.29, "share_of_its_oxygens_on_Hf": 0.5}, "Ti": {"effective_coordination_number": 4.39, "oxygen_bond_angstrom": 1.859, "share_of_its_oxygens_on_Si": 0.0, "share_of_its_oxygens_on_Hf": 0.38}}, "strongest_Bragg_peak_of_the_outermost": {"Hf": 1.0, "Si": 0.68}, "fewest_bonds_to_cut_to_part_the_films": 5, "Si_O_Si_bridges": 44, "oxygens_on_one_Si": 8, "O_O_bonds": 0}, "structure_from_the_learned_potentials": {"cell_angstrom": [10.5, 10.5, 30.0], "elements": "Si O Si O O O O O O Si O O Si O O O Si O O O Si O O O Si O O O O O Si O Si Si Si Si Si Si O O O O O Si Si O O O Si O O Si O Si Si O O Si O Si O O O O Si O O O O O Si O O O O Hf O O O O Hf O O Hf O Hf Hf O O O O O Hf O Hf O Hf O Hf Hf Hf O Hf O Hf O Hf O Hf O O Hf O O Hf O Hf O O O O O O Hf Hf Hf Hf O O O O Hf O O O O O O O O O Hf O O O O O O O P O O P P O O O Ti O P P O O O P O O Ti O O O", "tags": "110101100111101110000000111110101111000111001001001010011001101110010001122221121222121211112112111212122211222112112211121112211222222211112212111111111111111111111111111", "positions_angstrom": [[8.781, 5.577, 11.604], [0.649, 0.826, 14.169], [9.562, 9.841, 6.524], [0.352, 8.597, 12.016], [8.583, 8.67, 5.916], [9.738, 4.416, 10.988], [4.209, 1.641, 11.008], [3.155, 3.699, 8.08], [9.185, 4.072, 5.82], [3.193, 5.408, 11.382], [0.993, 10.174, 9.775], [0.924, 2.745, 12.328], [7.802, 7.948, 9.758], [2.905, 9.26, 7.812], [3.537, 9.677, 10.23], [5.904, 3.33, 10.003], [2.299, 9.248, 9.31], [1.441, 1.63, 7.515], [7.373, 2.01, 5.999], [2.531, 6.176, 7.529], [7.741, 3.559, 6.451], [5.068, 5.57, 7.809], [2.299, 7.861, 5.589], [6.284, 1.317, 8.271], [0.868, 1.151, 12.574], [1.26, 3.046, 9.813], [9.238, 8.719, 9.888], [4.052, 4.123, 11.793], [7.481, 0.058, 12.217], [8.574, 0.166, 7.541], [6.387, 9.346, 12.164], [7.752, 3.458, 8.106], [3.703, 0.18, 11.48], [7.015, 2.478, 9.179], [5.044, 2.966, 11.324], [8.466, 1.22, 11.728], [7.122, 0.737, 7.014], [2.515, 6.272, 5.912], [0.587, 4.054, 7.535], [2.267, 0.406, 12.215], [6.048, 2.765, 12.591], [3.59, 5.778, 9.883], [2.121, 0.061, 5.611], [1.067, 1.28, 5.946], [0.105, 7.619, 13.271], [4.037, 5.784, 5.435], [10.129, 0.573, 5.612], [1.462, 7.879, 9.759], [3.575, 5.255, 8.364], [0.416, 9.106, 7.036], [7.546, 4.766, 12.327], [7.108, 8.424, 6.615], [9.614, 6.442, 12.726], [5.492, 5.781, 6.249], [1.964, 9.177, 6.486], [6.667, 8.627, 10.708], [4.901, 10.01, 12.323], [1.657, 3.068, 8.251], [7.347, 8.009, 8.175], [0.73, 3.81, 11.138], [8.133, 6.468, 10.408], [6.373, 9.893, 6.456], [3.51, 6.595, 12.46], [1.623, 5.11, 11.492], [0.255, 8.833, 10.406], [0.985, 2.749, 5.237], [1.237, 5.369, 5.364], [8.03, 1.8, 10.27], [6.233, 7.219, 5.983], [6.572, 4.59, 5.923], [0.334, 4.105, 5.934], [6.528, 8.342, 13.404], [7.074, 6.907, 21.083], [2.25, 8.194, 22.942], [0.488, 3.261, 24.758], [3.999, 7.08, 23.229], [5.745, 5.674, 22.743], [1.719, 6.472, 18.76], [3.898, 1.731, 21.145], [7.504, 0.454, 24.694], [5.698, 0.991, 20.481], [3.995, 3.265, 24.756], [0.494, 0.452, 24.7], [3.993, 1.829, 23.231], [0.386, 1.809, 16.425], [0.499, 7.078, 23.236], [9.6, 5.311, 20.548], [7.491, 3.263, 24.753], [4.235, 6.826, 21.041], [5.7, 5.976, 18.94], [6.886, 8.346, 18.176], [0.425, 1.655, 21.074], [9.242, 4.413, 24.331], [10.276, 7.94, 16.898], [5.627, 5.0, 20.765], [2.238, 0.417, 22.746], [9.282, 0.581, 20.616], [4.208, 2.452, 16.398], [7.752, 10.062, 18.174], [2.241, 4.412, 24.331], [2.225, 2.78, 20.626], [5.743, 2.945, 22.936], [0.272, 7.819, 18.939], [3.992, 5.704, 24.697], [0.489, 1.827, 23.229], [4.006, 8.512, 24.757], [5.961, 8.081, 19.918], [0.49, 6.942, 21.088], [5.744, 4.414, 24.325], [7.499, 8.513, 24.755], [5.75, 8.197, 22.934], [5.996, 8.057, 15.306], [0.968, 4.41, 20.699], [9.242, 5.673, 22.75], [2.355, 6.038, 20.534], [7.202, 3.752, 14.639], [9.252, 9.665, 24.326], [9.253, 8.195, 22.942], [5.771, 3.052, 19.875], [3.948, 7.655, 14.657], [7.718, 4.45, 20.557], [0.504, 8.51, 24.763], [4.238, 4.816, 17.305], [4.344, 0.606, 16.937], [7.61, 3.159, 19.019], [7.495, 1.829, 23.225], [5.752, 9.662, 24.326], [9.292, 6.6, 19.166], [4.48, 9.643, 20.524], [5.747, 0.42, 22.743], [7.49, 5.706, 24.703], [7.499, 7.08, 23.23], [3.996, 0.454, 24.699], [2.24, 2.941, 22.946], [9.248, 0.42, 22.739], [2.236, 5.669, 22.747], [5.492, 9.814, 15.959], [7.106, 9.859, 20.265], [3.592, 4.365, 20.568], [4.178, 8.303, 18.575], [0.493, 5.702, 24.708], [2.251, 9.663, 24.331], [7.586, 1.712, 21.109], [9.242, 2.947, 22.937], [5.875, 6.364, 16.411], [8.666, 1.417, 18.813], [2.177, 2.653, 14.857], [8.453, 2.466, 12.812], [2.036, 8.908, 19.871], [9.257, 8.466, 15.891], [8.015, 7.632, 15.634], [9.597, 9.562, 19.345], [3.057, 6.655, 13.975], [7.314, 3.475, 13.221], [6.012, 0.79, 18.338], [9.986, 8.527, 14.48], [10.003, 0.687, 11.799], [3.145, 3.921, 16.016], [1.543, 7.076, 13.899], [5.66, 5.34, 17.5], [1.463, 1.409, 15.383], [1.575, 4.261, 16.858], [1.768, 2.432, 18.764], [2.455, 0.383, 15.916], [3.405, 9.339, 19.389], [3.161, 5.269, 14.593], [6.748, 4.249, 17.525], [0.509, 3.148, 17.777], [8.787, 9.858, 16.365], [3.284, 0.166, 18.6], [9.603, 3.894, 18.78]]}, "structure_after_r2SCAN": {"cell_angstrom": [10.5, 10.5, 30.0], "elements": "Si O Si O O O O O O Si O O Si O O O Si O O O Si O O O Si O O O O O Si O Si Si Si Si Si Si O O O O O Si Si O O O Si O O Si O Si Si O O Si O Si O O O O Si O O O O O Si O O O O Hf O O O O Hf O O Hf O Hf Hf O O O O O Hf O Hf O Hf O Hf Hf Hf O Hf O Hf O Hf O Hf O O Hf O O Hf O Hf O O O O O O Hf Hf Hf Hf O O O O Hf O O O O O O O O O Hf O O O O O O O P O O P P O O O Ti O P P O O O P O O Ti O O O", "tags": "110101100111101110000000111110101111000111001001001010011001101110010001122221121222121211112112111212122211222112112211121112211222222211112212111111111111111111111111111", "positions_angstrom": [[8.787, 5.541, 11.512], [0.487, 0.698, 14.009], [9.562, 9.841, 6.524], [0.323, 8.656, 11.927], [8.583, 8.67, 5.916], [9.763, 4.41, 10.876], [4.191, 1.74, 11.117], [3.155, 3.699, 8.08], [9.185, 4.072, 5.82], [3.205, 5.442, 11.399], [0.982, 10.191, 9.688], [0.849, 2.677, 12.255], [7.793, 7.924, 9.754], [2.905, 9.26, 7.812], [3.559, 9.808, 10.167], [5.922, 3.332, 10.036], [2.32, 9.287, 9.307], [1.441, 1.63, 7.515], [7.373, 2.01, 5.999], [2.531, 6.176, 7.529], [7.741, 3.559, 6.451], [5.068, 5.57, 7.809], [2.299, 7.861, 5.589], [6.284, 1.317, 8.271], [0.813, 1.081, 12.454], [1.289, 3.02, 9.801], [9.246, 8.668, 9.807], [4.187, 4.262, 11.859], [7.467, 0.059, 12.196], [8.574, 0.166, 7.541], [6.379, 9.339, 12.199], [7.752, 3.458, 8.106], [3.714, 0.237, 11.476], [7.002, 2.483, 9.177], [5.095, 3.029, 11.4], [8.465, 1.177, 11.658], [7.122, 0.737, 7.014], [2.515, 6.272, 5.912], [0.587, 4.054, 7.535], [2.25, 0.387, 12.167], [6.11, 2.775, 12.648], [3.57, 5.769, 9.878], [2.121, 0.061, 5.611], [1.067, 1.28, 5.946], [0.003, 7.673, 13.148], [4.037, 5.784, 5.435], [10.129, 0.573, 5.612], [1.505, 7.91, 9.75], [3.575, 5.255, 8.364], [0.416, 9.106, 7.036], [7.605, 4.724, 12.298], [7.108, 8.424, 6.615], [9.634, 6.43, 12.578], [5.492, 5.781, 6.249], [1.964, 9.177, 6.486], [6.697, 8.593, 10.748], [4.895, 10.02, 12.281], [1.657, 3.068, 8.251], [7.347, 8.009, 8.175], [0.733, 3.782, 11.11], [8.099, 6.416, 10.331], [6.373, 9.893, 6.456], [3.399, 6.735, 12.381], [1.662, 5.033, 11.518], [0.25, 8.854, 10.326], [0.985, 2.749, 5.237], [1.237, 5.369, 5.364], [8.027, 1.771, 10.213], [6.233, 7.219, 5.983], [6.572, 4.59, 5.923], [0.334, 4.105, 5.934], [6.478, 8.397, 13.475], [6.587, 7.007, 20.649], [1.732, 8.266, 22.529], [-0.031, 3.332, 24.344], [3.481, 7.152, 22.815], [5.227, 5.745, 22.33], [1.39, 6.706, 18.422], [3.35, 1.781, 20.77], [6.985, 0.525, 24.28], [5.093, 1.023, 20.055], [3.477, 3.336, 24.342], [-0.024, 0.523, 24.286], [3.475, 1.901, 22.817], [-0.064, 1.79, 16.146], [-0.019, 7.149, 22.822], [9.042, 5.376, 20.076], [6.973, 3.335, 24.34], [3.744, 6.881, 20.608], [5.272, 6.044, 18.568], [6.303, 8.442, 17.561], [-0.066, 1.748, 20.682], [8.724, 4.485, 23.917], [10.098, 8.156, 16.61], [5.136, 5.016, 20.386], [1.72, 0.488, 22.332], [8.85, 0.651, 20.219], [3.947, 2.678, 15.919], [7.312, 10.165, 17.774], [1.723, 4.484, 23.917], [1.713, 2.847, 20.225], [5.225, 3.016, 22.522], [-0.125, 7.95, 18.649], [3.474, 5.776, 24.283], [-0.029, 1.898, 22.815], [3.488, 8.584, 24.344], [5.417, 8.092, 19.466], [0.021, 7.059, 20.671], [5.226, 4.486, 23.911], [6.981, 8.585, 24.342], [5.232, 8.268, 22.52], [5.87, 8.159, 15.41], [0.441, 4.488, 20.222], [8.724, 5.745, 22.336], [1.872, 6.057, 20.161], [7.457, 3.68, 14.644], [8.734, 9.737, 23.913], [8.735, 8.266, 22.528], [5.217, 3.084, 19.568], [3.8, 7.8, 14.6], [7.182, 4.485, 20.147], [-0.014, 8.581, 24.349], [3.715, 4.908, 17.097], [4.151, 0.88, 16.574], [7.081, 3.043, 18.676], [6.976, 1.901, 22.811], [5.234, 9.734, 23.912], [8.892, 6.663, 18.689], [3.923, 9.588, 20.264], [5.229, 0.492, 22.33], [6.972, 5.777, 24.289], [6.981, 7.152, 22.816], [3.478, 0.525, 24.285], [1.722, 3.013, 22.532], [8.73, 0.491, 22.325], [1.718, 5.74, 22.334], [5.279, 10.073, 15.676], [6.446, 9.874, 19.697], [3.088, 4.402, 20.18], [3.662, 8.516, 18.118], [-0.025, 5.774, 24.294], [1.733, 9.734, 23.917], [7.087, 1.711, 20.624], [8.723, 3.019, 22.523], [5.481, 6.262, 16.036], [8.371, 1.437, 18.4], [1.759, 2.704, 14.678], [8.526, 2.428, 12.72], [1.507, 9.399, 19.228], [8.977, 8.438, 15.636], [7.872, 7.424, 15.534], [9.023, 9.564, 19.017], [2.932, 6.816, 13.894], [7.43, 3.44, 13.215], [5.857, 1.193, 17.905], [9.667, 8.544, 14.218], [9.986, 0.623, 11.617], [2.692, 4.039, 15.761], [1.425, 7.245, 13.846], [5.189, 5.321, 17.176], [1.125, 1.437, 15.237], [1.052, 4.329, 16.558], [1.287, 2.441, 18.371], [2.17, 0.53, 15.876], [2.987, 9.559, 18.998], [2.951, 5.386, 14.425], [6.19, 4.172, 17.226], [-0.02, 3.192, 17.45], [8.311, 9.79, 15.979], [3.35, 0.494, 18.429], [9.038, 3.919, 18.42]]}, "notes_on_the_results": {"note": "This is one small cell. Its step scatters from cell to cell by 0.6 to 1.2 V, depending on the layer, so only the mean of many is a prediction. A state's shares are as the DFT code divides it among the atoms, and another division would give other shares. In 32 of the 112 cells in the mean, cutting 3 bonds or fewer would part the two films. The other 80 have a mean shift of −0.44 ± 0.11 V."}, "run_times": ["melt and quench of 2 cells with the learned potential PET-MAD, 64 runs (171 atoms): 2,286 to 6,537 s each on 4 vCPUs (AMD EPYC, Intel Xeon).", "r²SCAN relaxation, 127 runs (171 atoms): 95 to 1,172 s each on 16 vCPUs (AMD EPYC, Intel Xeon).", "HSE06 single point, 3 runs (171 atoms): 509 to 821 s each on 16 vCPUs (AMD EPYC, Intel Xeon)."]}